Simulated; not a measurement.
{"formula": "Cs2Cd2SnTe4", "space_group": "C2/m", "property": "band gap", "method": {"name": "HSE06, without phonons or spin–orbit coupling, but for the values that name the coupling", "program": "dft", "known_error": "In our tests on 150 semiconductors to which it gave 1 to 4 eV, HSE06 missed the measured gap by 0.3 eV on average, and was up to about 1 eV too narrow in ionic ones."}, "notes": ["HSE06's band edges were sought on its k-mesh, at points where the ground state's bands lie at or near their edges, and where its own levels pointed to a narrower gap. So a place that symmetry doesn't fix is usually taken from those bands, and is only rough.", "The change that spin–orbit coupling makes to the gap is from HSE06 made self-consistent with it.", "Coordinates of k are in the reciprocal axes of the conventional cell."], "structure": {"cell": {"a": 17.202, "b": 4.672, "c": 8.894, "beta": 108.55}, "sites": [["Cs", "4i", 0.129, 0, 0.5559], ["Cd", "4i", 0.3313, 0, 0.0256], ["Sn", "2a", 0, 0, 0], ["Te", "4i", 0.2001, 0, 0.1752], ["Te", "4i", 0.4877, 0, 0.241]], "relaxed_in": "r²SCAN+rVV10", "starting_structure": "a calculated one from the Alexandria database"}, "values": {"band_gap_eV": 1.48, "gap_type": "indirect", "valence_top_at": "near k = (1, 0.22, −0.5)", "conduction_bottom_at": "zone-boundary point k = (0, 0, 0.5)", "least_direct_gap_eV": 1.82, "least_direct_gap_at": "near k = (0, 0.16, 0.5)", "band_gap_with_spin_orbit_eV": 1.44, "least_direct_gap_with_spin_orbit_eV": 1.78}, "ground_state": {"method": "r²SCAN+rVV10", "program": "dft", "energy_above_hull_meV_per_atom": 19, "band_gap_eV": 1.11, "band_gap_with_spin_orbit_eV": 1.07, "magnetic_order": "none"}, "run_times": {"this_property": ["HSE06 single point with band energies, 2 runs (9 atoms): 18 s (12 k-points, bands at 3 k-points) and 43 s (60 k-points, bands at 7 k-points) on 16 vCPUs (Intel Xeon).", "HSE06+SOC single point with band energies (9 atoms, 12 k-points, bands at 3 k-points): 1.9 min on 16 vCPUs (Intel Xeon).", "Together these used 46 vCPU-minutes."]}}